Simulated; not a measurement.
{"formula": "MgTi2O5", "space_group": "Cmcm", "property": "core-level binding energy in X-ray photoemission", "of": {"line": "Ti 2p3/2"}, "method": {"name": "HSE06 without the valence electrons' spin–orbit coupling, with a core electron taken out of one atom in a supercell of 80 atoms, and the valence electrons relaxed (ΔSCF)", "program": "dft", "known_error": "In our tests without moments, this calculation in HSE06 missed 25 measured lines of B to Ti by 0.45 eV on average, mostly on the low side."}, "notes": ["The hole leaves the supercell charged. The DFT code adds 0.45 eV for its periodic images, with the electrons' permittivity of 4.4 to 5.0 that it gives in r²SCAN.", "Counted from the valence band's top, an energy tells as much of that top as of the atom's charge, and a spectrum that is counted from the Fermi level would lie higher.", "The energies are the calculation's own, with no measured line to set their scale. In the supercell, the DFT code's search for a lower state of the electrons was off. Satellites, vibrations and surfaces are left out.", "The remaining notes are on the crystal's structure and ground state.", "In a wide-gap oxide of Ti, V, Nb, Ta, Mo or W, the gap in r²SCAN is typically 0 to 15% below the measured edge of absorption, by our tests."], "structure": {"cell": {"a": 3.728, "b": 9.724, "c": 10.015}, "sites": [["Mg", "4c", 0, 0.196, 0.25], ["Ti", "8f", 0, 0.1328, 0.5672], ["O", "4c", 0, 0.7833, 0.25], ["O", "8f", 0, 0.0465, 0.113], ["O", "8f", 0, 0.3137, 0.0623]], "relaxed_in": "r²SCAN", "starting_structure": "a calculated one from the Materials Project"}, "values": {"binding_energy_from_the_valence_band_top_eV": 455.15, "counted_from": "the valence band's top"}, "ground_state": {"method": "r²SCAN", "program": "dft", "energy_above_hull_meV_per_atom": 0, "magnetic_order": "none"}, "notes_on_the_results": {"notes": ["The same calculation in plain r²SCAN gives 457.96 eV. Part of that difference is the core's own, and alike in all of the element's crystals."]}, "run_times": {"this_property": ["HSE06 single point (16 atoms, 30 k-points): 35 s on 16 vCPUs (Intel Xeon).", "r²SCAN DFPT permittivity and Born charges with their ground state (16 atoms, 48 k-points, 256-point k-mesh for the field's response in a reduced basis): 2.3 min on 16 vCPUs (AMD EPYC).", "pydefect, image-charge correction: 2 s on 4 vCPUs (AMD EPYC).", "HSE06 ΔSCF core-level binding energy from a ground state and a spin-polarised core-hole run (80 atoms, 6 k-points): 10 min on 32 vCPUs (AMD EPYC).", "r²SCAN single point (16 atoms, 30 k-points): 3 s on 4 vCPUs (AMD EPYC).", "r²SCAN ΔSCF core-level binding energy from a ground state and a spin-polarised core-hole run (80 atoms, 6 k-points): 71 s on 16 vCPUs (AMD EPYC).", "Together these used 6.6 vCPU-hours."]}}